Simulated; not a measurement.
{"formula": "ScRh3C", "space_group": "Pm-3m", "property": "phonon-limited electrical resistivity", "method": {"name": "An attempt at harmonic phonons and their coupling to the electrons by linear response in r²SCAN, without spin–orbit coupling, and then at the Boltzmann equation, whose result our own script scales to the converged plasma energy", "program": "dft"}, "notes": ["The DFT code relaxed the crystal again in r²SCAN, where its volume is the same. Linear response gave its harmonic phonons and their coupling to the electrons, on a mesh that stands for a supercell 12 Å wide. The electrons' smearing of 0.4 eV, with which the phonons were calculated, can hide a weak charge-density wave. For the sums over the Fermi surface, the phonons and their coupling were interpolated onto a much denser mesh."], "caution": "Some of these results are doubtful; see the notes after them.", "structure": {"cell": {"a": 4.069}, "sites": [["Sc", "1a", 0, 0, 0], ["Rh", "3c", 0, 0.5, 0.5], ["C", "1b", 0.5, 0.5, 0.5]], "relaxed_in": "r²SCAN", "starting_structure": "a calculated one from the Materials Project"}, "values": {"resistivity_300K_microohm_cm": null}, "ground_state": {"method": "r²SCAN", "program": "dft", "energy_above_hull_meV_per_atom": 75, "magnetic_order": "none"}, "notes_on_the_results": {"notes": ["No value is given. It is a semimetal or a poor metal, with a plasma energy of 0.9 eV in r²SCAN, whose few carriers depend too much on the functional and the mesh.", "The run's numbers follow all the same. They may be far off.", "By the Boltzmann equation, phonons give a perfect crystal 77.2 μΩ cm at 300 K.", "Carriers, in r²SCAN: a plasma energy of 0.92 eV, 0.05 states per eV per atom at the Fermi level, and a root mean square speed of 0.30 × 10⁶ m/s. The density of states is averaged over much less than 0.1 eV, and a mean over that range differs from it.", "Scattering: λ = 0.05, and λ_tr = 0.05 with each collision counted by how much it turns the current. Half of λ_tr comes from phonons under 11.8 meV. The lifetime, by Drude's formula, is 74.3 fs.", "In μΩ cm, the resistivity is 1207 λ_tr over the square of the plasma energy in eV, times 0.96 for how fully 300 K excites the phonons, and times 1.05 for the rest: the current favours the states that scatter least, and the bands change within kT of the Fermi level. With only the temperature and the phonons' excitation changed, as in Ziman's formula, it rises by 0.360% per K at 300 K, and falls to 14 μΩ cm at 77 K, where that formula errs high. Half of the resistivity at 77 K comes from phonons under 11.5 meV.", "The mean free path, weighted by the current, is 35.5 nm. A square wire 8 nm wide along an edge of the cubic cell would have 382 μΩ cm, if its walls scatter every electron diffusely. Wires in other directions may differ: in our two tests on cubic metals, they gave up to 7% more in NiAl, and about twice as much in ReO₃.", "By Drude's formula, the resistivity is scaled from the plasma energy on the Fermi surface's mesh to the converged one. The mean free path isn't scaled, and its change with the mesh isn't given. With an eighth of the points on the mesh for the Fermi surface, the resistivity comes out 4% higher, and the wire's differs by under 1%. The full mesh's density of states is within 3% of the converged one. The phonons' own mesh wasn't refined. The phonons were calculated directly at none of the wavevectors that would double the primitive cell, so an instability there could be missed."], "on_the_method": {"known_error": "In our tests it gave 0.35 to 1.6 times the measured resistivities of 37 compounds, and typically 0.85 times. Those runs had passed the checks that this one failed."}}, "run_times": {"this_property": ["r²SCAN single point, 2 runs (5 atoms): 5 s (128 k-points) and 7 s (1,372 k-points) on 4 vCPUs (AMD EPYC).", "r²SCAN relaxation (5 atoms, 9×9×9 k-mesh, 4 steps): 9 s on 4 vCPUs (AMD EPYC).", "r²SCAN DFPT electron–phonon coupling with its ground state, Boltzmann resistivity and Eliashberg equations (5 atoms, 9×9×9 k-mesh, 3×3×3 q-mesh, 24×24×24 fine k- and q-mesh): 22 min on 16 vCPUs (AMD EPYC).", "Together these used 5.9 vCPU-hours."]}}